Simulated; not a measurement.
{"formula": "V4Ru3Ir", "space_group": "Pmmm", "property": "Mössbauer parameters", "of": {"nucleus": "193Ir"}, "method": {"name": "r²SCAN", "program": "dft", "known_error": "These runs use the DFT code's usual PAW data, as the ground state did."}, "notes": ["The hyperfine field rests on the calculated magnetic order, leaves out its orbital and dipolar parts, which can be as large, and isn't given as a value. It has hardly been tested at this nucleus, and may be several times off.", "Spin–orbit coupling is left out, which can move the gradients at and beside Ir. In our tests it moved some heavy elements' by next to nothing, and Bi's in Bi₂Se₃ by over half.", "The gradients are those of the magnetic state, whose order, uneven filling of the orbitals or slight distortion can give a site a gradient or an asymmetry that the structure's symmetry forbids.", "The remaining notes are on the crystal's structure and ground state.", "r²SCAN can give a metal moments that are too large, or that the real one lacks, and can choose the wrong order."], "structure": {"cell": {"a": 3.033, "b": 4.241, "c": 8.465}, "sites": [["V", "1a", 0, 0, 0], ["V", "1c", 0, 0, 0.5], ["V", "2r", 0, 0.5, 0.2461], ["Ru", "1f", 0.5, 0.5, 0], ["Ru", "2s", 0.5, 0, 0.251], ["Ir", "1h", 0.5, 0.5, 0.5]], "relaxed_in": "r²SCAN", "starting_structure": "a calculated one from the Alexandria database"}, "values": {"sites": {"Ir": {"isomer_shift_mm_per_s": 1.29, "quadrupole_splitting_mm_per_s": 0.74, "Vzz_1e21_V_per_m2": 4.78, "asymmetry": 0.18, "Vzz_axis": "along a", "contact_hyperfine_field_T": null}}}, "ground_state": {"method": "r²SCAN", "program": "dft", "energy_above_hull_meV_per_atom": 76, "magnetic_order": "ferromagnetic"}, "notes_on_the_results": {"notes": ["The parameters are for atoms at rest. Velocities are for the γ ray of 73 keV. The splitting has the sign of eQVzz, for the ground level's tabulated quadrupole moment Q of +751 mb (Stone, IAEA, INDC(NDS)-0833, 2021).", "At Ir the calculation gives a contact hyperfine field of −33.1 T, counted as positive along the crystal's net spin moment.", "By Löwdin's projections in the DFT code, Ir's d orbitals hold 7.95 electrons, and dxy + dx²−y² − (dxz + dyz)/2 − dz² is −0.02, with z along the axis of Vzz. These counts move charge from anions to cations, so they compare only between sites with like neighbours, and to about 0.03 electron. A positive imbalance makes Vzz more positive, but uneven p orbitals, which aren't counted, often outweigh it.", "The isomer shift is against Ir metal, from the density at the nucleus by a straight line that is fitted to the measured shifts of 7 sites. So few sites make the known error itself unsure, and five of them are complex ions, which we calculated in salts of our own choice."]}, "run_times": {"this_property": ["r²SCAN single point with electric field gradients (8 atoms, 3,528 k-points, spin-polarised): 2.3 min on 16 vCPUs (Intel Xeon).", "r²SCAN single point with electric field gradients on a coarser k-mesh as a check (8 atoms, 1,650 k-points, spin-polarised): 79 s on 16 vCPUs (Intel Xeon).", "r²SCAN single point (8 atoms, 800 k-points, spin-polarised): 75 s on 16 vCPUs (Intel Xeon).", "Together these used 78 vCPU-minutes."]}}